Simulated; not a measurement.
{"formula": "Gd3Ir", "space_group": "Pnma", "property": "orbital make-up of the electronic states", "method": {"name": "r²SCAN, with Löwdin's projections of the states", "program": "our DFT code", "known_error": "In our tests on 61 crystals, our DFT code and VASP agreed within 0.05 eV on a centre and 1 point on a share nine times in ten, but another choice of orbitals often changes a share by 10 to 60% of itself, and typically moves a centre by 0.1 eV, or by 0.3 for an early metal's d and 0.7 for a metal's p."}, "notes": ["Our DFT code projects the states on free atoms' orbitals, made orthogonal by Löwdin's method, and our own script averages over energy, so counts and shares are approximate.", "A shell's centre is the mean energy of the middle 80% of its filled states, over all its element's atoms, and its marks are the means around their 10% and 90% points. Its count includes its share of the bonds, so a formally empty shell has one too.", "r²SCAN puts Gd's filled 4f states about 3 eV too high, and its empty ones too low.", "Energies are from the Fermi level, and states are counted down to −12 eV, or −17 for Gd 5d. A shell may have gaps between its marks, so its centre is a mean and needn't be a level. Weight in a distant band can pull a mark far out, and the centre too.", "Densities of states are of both spins, and are converged to about 5%, except beside narrow peaks and in dips. Those at the Fermi level are averaged over about 0.1 eV, so beside a steep edge they take in its tail.", "The rest of the states lies in shells that aren't named, such as most elements' outer s, or in no orbital, as between the atoms. Most metals' empty p shells aren't projected on, so their neighbours' counts and shares take in part of that weight.", "The d shell of Gd is wide enough to take in part of the neighbours' states, so its weight in the filled states and at the Fermi level can be too high.", "These states are calculated without spin–orbit coupling, which would split Gd 4f and Ir 5d.", "The remaining notes are on the crystal's structure and ground state.", "r²SCAN can choose the wrong magnetic order in a metal."], "structure": {"cell": {"a": 7.152, "b": 9.761, "c": 6.417}, "sites": [["Gd", "4c", 0.043, 0.25, 0.1503], ["Gd", "8d", 0.1721, 0.0668, 0.6743], ["Ir", "4c", 0.3803, 0.25, 0.9401]], "relaxed_in": "r²SCAN", "starting_structure": "a calculated one from the Open Quantum Materials Database"}, "values": {"filled_shells": {"Gd 5d": {"electrons_per_atom": 2.1, "centre_eV": -1.82, "lower_mark_eV": -3.6, "upper_mark_eV": -0.3}, "Gd 4f": {"electrons_per_atom": 7.0, "centre_eV": -5.46, "lower_mark_eV": -5.5, "upper_mark_eV": -5.4}, "Ir 5d": {"electrons_per_atom": 8.0, "centre_eV": -2.81, "lower_mark_eV": -3.4, "upper_mark_eV": -2.0}}, "states_at_the_fermi_level_per_eV_per_atom": 0.75, "mean_states_per_eV_per_atom_in_ranges_from_the_fermi_level": {"−1.5 to 0 eV": 0.73, "−0.3 to 0 eV": 0.82, "0 to 0.3 eV": 1.0, "0 to 1.5 eV": 1.41}, "shares_at_the_fermi_level_percent": {"Gd 5d": 74, "Ir 5d": 7, "Gd 4f": 2, "the rest": 17}, "states_at_the_fermi_level_per_eV_per_atom_of_its_element": {"Gd 5d": 0.74, "Gd 4f": 0.023, "Ir 5d": 0.21}}, "ground_state": {"method": "r²SCAN", "program": "our DFT code", "energy_above_hull_meV_per_atom": 5, "magnetic_order": "ferromagnetic"}, "notes_on_the_results": {"notes": ["Within 1.5 eV of the Fermi level the density of states, per eV and atom and averaged over about 0.1 eV, is highest (4.37) at the upper end of that range. Within 1.5 eV of the Fermi level it is lowest (0.56) at the lower end of that range."]}, "run_times": {"this_property": ["Our DFT code, r²SCAN single point with density of states (16 atoms, 120 k-points, 630-point k-mesh for the density of states, spin-polarised): 2.9 min on 16 vCPUs (AMD EPYC)."]}}